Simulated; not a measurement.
{"formula": "Mg8PtBi2", "space_group": "C2/m", "property": "band gap", "method": {"name": "HSE06, without phonons or spin–orbit coupling, but for the values that name the coupling", "program": "dft", "known_error": "In our tests HSE06 closed several narrow gaps, of up to 0.3 eV, and an optical one of 0.75 eV. A zero can also be false where the real crystal has a lower symmetry."}, "values": {"band_gap_eV": 0.0, "band_gap_with_spin_orbit_eV": 0.0}, "structure": {"cell": {"a": 20.64, "b": 4.438, "c": 5.886, "beta": 95.88}, "sites": [["Mg", "4i", 0.0709, 0, 0.6487], ["Mg", "4i", 0.1311, 0, 0.1495], ["Mg", "4i", 0.2386, 0, 0.803], ["Mg", "4i", 0.4704, 0, 0.7659], ["Pt", "2a", 0, 0, 0], ["Bi", "4i", 0.3405, 0, 0.4798]], "relaxed_in": "r²SCAN", "starting_structure": "a calculated one from the Alexandria database"}, "ground_state": {"method": "r²SCAN", "program": "dft", "energy_above_hull_meV_per_atom": 100, "band_gap_eV": 0.0, "band_gap_with_spin_orbit_eV": 0.0, "magnetic_order": "none"}, "notes_on_the_results": {"notes": ["When HSE06 is made self-consistent with spin–orbit coupling, there is still no gap."]}, "run_times": {"this_property": ["HSE06 single point with band energies (11 atoms, 64 k-points, bands at 13 k-points): 33 s on 16 vCPUs (AMD EPYC).", "r²SCAN+SOC single point with band energies (11 atoms, 120 k-points, with a search for the band edges over many further k-points): 17 s on 16 vCPUs (AMD EPYC).", "HSE06+SOC single point with band energies (11 atoms, 64 k-points, bands at 5 k-points): 2.8 min on 32 vCPUs (AMD EPYC).", "Together these used 1.7 vCPU-hours."]}}